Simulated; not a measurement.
{"material": "amorphous Zn₀.₇Ti₀.₃O₁.₃ on 4H-SiC", "family": "amorphous insulators on GaN and silicon carbide", "design": {"channel": "4H-SiC", "host": "Zn", "guest": "Ti", "share": 0.3, "nitrogen": 0}, "what": "one periodic stack of amorphous Zn₀.₇Ti₀.₃O₁.₃ and 4H-SiC(0001), with two interfaces", "formula": "Ti15Zn35C120H24O77Si120", "method": "Quenched from the melt with the learned potential PET-MAD, and partly relaxed in r²SCAN with the channel's inner planes held. The barriers use this stack's line-up, HSE06 edges for the channel, and dielectric-dependent PBE0 edges for the vibrating glass. The channel is two mirrored halves, whose backs are capped with hydrogen and face each other across a gap.", "check_against_measurements": {"summary": "Barriers for holes were compared with 18 photoemission values from three groups, mostly of simple oxides on GaN. A change of insulator within one group's values was 0.63 eV off, against 1.03 eV for predicting no change, but among the metal oxides alone it was hardly better than predicting no change. Barriers for electrons failed the same check (1.6 eV off, no better than no change), and oxynitrides, the interface's own dipole and the other properties are unchecked.", "properties": {"barrier for holes": {"bar": "missed, with an error in a change of 0.63 eV, where 0.5 was allowed and predicting no change gives 1.03", "least_change_taken_as_resolved": "0.65 eV"}}, "failed": {"barrier for electrons": "an error in a change of 1.63 eV, against a bar of 0.50 and 1.60 for predicting no change"}}, "known_limit": "Against 12 measured cases on GaN and SiC, ten of this method's conduction edges were within about 0.8 eV, as often high as low. MgO's was about 3 eV too low, and that of an oxide of Al and Ti 1.5 eV too high. So a change in the barrier for electrons between insulators was no better than predicting none.", "caveats": ["By our own rule, a cell is partly crystallised if its cations' strongest Bragg peak is over half a perfect crystal's. Glassy ones have 0.15 to 0.4 of it, and some lie between.", "The hybrid's gaps of these glasses can miss those of real films by about 2 eV either way. Silica's is 9.9 eV against a measured 8.9 (Afanas'ev and Stesmans, 2000), and MgO's barriers on GaN are 2.3 eV for holes and 0.1 for electrons, against a measured 1.2 and 2.8 (Supardan and colleagues, 2019)."], "quench_ps": 14.7, "partly_crystallised": false, "strongest_bragg_peak_of_the_cations": 0.263, "barriers_ev": {"electrons": -0.576, "holes": 1.867}, "r2scan_gap_at_one_k_point_ev": 1.662, "largest_force_left_ev_angstrom": 0.343, "structure_from_learned_potential": {"lattice_angstrom": [[9.228, 5.328, 0.0], [-9.228, 5.328, 0.0], [0.0, 0.0, 45.663]], "sites_fractional": [["Si", 0.0021, 0.5042, 0.601], ["Si", 0.1666, 0.8356, 0.6004], ["Si", 0.9988, 0.0007, 0.6006], ["Si", 0.1686, 0.3377, 0.5997], ["Si", 0.3365, 0.6717, 0.6007], ["Si", 0.3339, 0.1658, 0.6003], ["Si", 0.5016, 0.5018, 0.6004], ["Si", 0.6651, 0.8346, 0.6001], ["Si", 0.4991, 0.0017, 0.6002], ["Si", 0.6665, 0.3357, 0.6006], ["Si", 0.8352, 0.6704, 0.6], ["Si", 0.8342, 0.1683, 0.6011], ["C", 0.1683, 0.6695, 0.5868], ["C", 0.3328, 0.0001, 0.5862], ["C", 0.1669, 0.1681, 0.5872], ["C", 0.3357, 0.504, 0.5866], ["C", 0.5012, 0.8368, 0.5861], ["C", 0.4995, 0.334, 0.5865], ["C", 0.6678, 0.669, 0.5865], ["C", 0.8332, 0.0013, 0.5868], ["C", 0.6669, 0.1687, 0.587], ["C", 0.8339, 0.5021, 0.5869], ["C", 0.0012, 0.8358, 0.5863], ["C", 0.0004, 0.336, 0.5869], ["Si", 0.1669, 0.6672, 0.5454], ["Si", 0.3332, 0.9998, 0.545], ["Si", 0.1666, 0.1668, 0.5454], ["Si", 0.3338, 0.5009, 0.5452], ["Si", 0.5001, 0.834, 0.5451], ["Si", 0.4999, 0.3333, 0.5452], ["Si", 0.6668, 0.667, 0.5452], ["Si", 0.8332, 0.0002, 0.5453], ["Si", 0.6667, 0.1669, 0.5454], ["Si", 0.8333, 0.5002, 0.5454], ["Si", 0.0002, 0.8337, 0.5451], ["Si", 0.9998, 0.3338, 0.5454], ["C", 0.1667, 0.5, 0.5313], ["C", 0.3333, 0.8333, 0.5313], ["C", 0.1667, 1.0, 0.5313], ["C", 0.3333, 0.3333, 0.5313], ["C", 0.5, 0.6667, 0.5313], ["C", 0.5, 0.1667, 0.5313], ["C", 0.6667, 0.5, 0.5313], ["C", 0.8333, 0.8333, 0.5313], ["C", 0.6667, 1.0, 0.5313], ["C", 0.8333, 0.3333, 0.5313], ["C", 0.0, 0.6667, 0.5313], ["C", 0.0, 0.1667, 0.5313], ["Si", 0.1667, 0.5, 0.4899], ["Si", 0.3333, 0.8333, 0.4899], ["Si", 0.1667, 1.0, 0.4899], ["Si", 0.3333, 0.3333, 0.4899], ["Si", 0.5, 0.6667, 0.4899], ["Si", 0.5, 0.1667, 0.4899], ["Si", 0.6667, 0.5, 0.4899], ["Si", 0.8333, 0.8333, 0.4899], ["Si", 0.6667, 1.0, 0.4899], ["Si", 0.8333, 0.3333, 0.4899], ["Si", 0.0, 0.6667, 0.4899], ["Si", 0.0, 0.1667, 0.4899], ["C", 0.1667, 0.6667, 0.476], ["C", 0.3333, 0.0, 0.476], ["C", 0.1667, 0.1667, 0.476], ["C", 0.3333, 0.5, 0.476], ["C", 0.5, 0.8333, 0.476], ["C", 0.5, 0.3333, 0.476], ["C", 0.6667, 0.6667, 0.476], ["C", 0.8333, 0.0, 0.476], ["C", 0.6667, 0.1667, 0.476], ["C", 0.8333, 0.5, 0.476], ["C", 0.0, 0.8333, 0.476], ["C", 0.0, 0.3333, 0.476], ["Si", 0.1667, 0.6667, 0.4347], ["Si", 0.3333, 0.0, 0.4347], ["Si", 0.1667, 0.1667, 0.4347], ["Si", 0.3333, 0.5, 0.4347], ["Si", 0.5, 0.8333, 0.4347], ["Si", 0.5, 0.3333, 0.4347], ["Si", 0.6667, 0.6667, 0.4347], ["Si", 0.8333, 0.0, 0.4347], ["Si", 0.6667, 0.1667, 0.4347], ["Si", 0.8333, 0.5, 0.4347], ["Si", 0.0, 0.8333, 0.4347], ["Si", 0.0, 0.3333, 0.4347], ["C", 1.0, 0.5, 0.4211], ["C", 0.1667, 0.8333, 0.4211], ["C", 0.0, 0.0, 0.4211], ["C", 0.1667, 0.3333, 0.4211], ["C", 0.3333, 0.6667, 0.4211], ["C", 0.3333, 0.1667, 0.4211], ["C", 0.5, 0.5, 0.4211], ["C", 0.6667, 0.8333, 0.4211], ["C", 0.5, 1.0, 0.4211], ["C", 0.6667, 0.3333, 0.4211], ["C", 0.8333, 0.6667, 0.4211], ["C", 0.8333, 0.1667, 0.4211], ["Si", 1.0, 0.5, 0.3796], ["Si", 0.1667, 0.8333, 0.3796], ["Si", 0.0, 0.0, 0.3796], ["Si", 0.1667, 0.3333, 0.3796], ["Si", 0.3333, 0.6667, 0.3796], ["Si", 0.3333, 0.1667, 0.3796], ["Si", 0.5, 0.5, 0.3796], ["Si", 0.6667, 0.8333, 0.3796], ["Si", 0.5, 1.0, 0.3796], ["Si", 0.6667, 0.3333, 0.3796], ["Si", 0.8333, 0.6667, 0.3796], ["Si", 0.8333, 0.1667, 0.3796], ["C", 0.1667, 0.6667, 0.3658], ["C", 0.3333, 0.0, 0.3658], ["C", 0.1667, 0.1667, 0.3658], ["C", 0.3333, 0.5, 0.3658], ["C", 0.5, 0.8333, 0.3658], ["C", 0.5, 0.3333, 0.3658], ["C", 0.6667, 0.6667, 0.3658], ["C", 0.8333, 0.0, 0.3658], ["C", 0.6667, 0.1667, 0.3658], ["C", 0.8333, 0.5, 0.3658], ["C", 0.0, 0.8333, 0.3658], ["C", 0.0, 0.3333, 0.3658], ["H", 0.1667, 0.6667, 0.3423], ["H", 0.3333, 0.0, 0.3423], ["H", 0.1667, 0.1667, 0.3423], ["H", 0.3333, 0.5, 0.3423], ["H", 0.5, 0.8333, 0.3423], ["H", 0.5, 0.3333, 0.3423], ["H", 0.6667, 0.6667, 0.3423], ["H", 0.8333, 0.0, 0.3423], ["H", 0.6667, 0.1667, 0.3423], ["H", 0.8333, 0.5, 0.3423], ["H", 0.0, 0.8333, 0.3423], ["H", 0.0, 0.3333, 0.3423], ["Si", 0.9993, 0.5058, 0.0004], ["Si", 0.167, 0.8375, 0.9992], ["Si", 0.9989, 0.0016, 0.0003], ["Si", 0.1675, 0.3374, 0.9999], ["Si", 0.3314, 0.6659, 0.9993], ["Si", 0.3313, 0.1673, 0.0002], ["Si", 0.4977, 0.5023, 0.9999], ["Si", 0.6656, 0.8354, 0.9989], ["Si", 0.5017, 0.0045, 0.9992], ["Si", 0.6651, 0.334, 0.0002], ["Si", 0.8344, 0.6693, 0.9993], ["Si", 0.8303, 0.1696, 0.0007], ["C", 0.1673, 0.6705, 0.0134], ["C", 0.334, 0.002, 0.0134], ["C", 0.1654, 0.169, 0.0137], ["C", 0.3329, 0.5016, 0.0141], ["C", 0.4994, 0.835, 0.0126], ["C", 0.4986, 0.3356, 0.0133], ["C", 0.6663, 0.6692, 0.0127], ["C", 0.831, 0.0016, 0.0132], ["C", 0.6656, 0.169, 0.0144], ["C", 0.8313, 0.5019, 0.0137], ["C", 0.9998, 0.8351, 0.0138], ["C", 0.9992, 0.3363, 0.0133], ["Si", 0.167, 0.6676, 0.0548], ["Si", 0.3334, 0.0001, 0.0548], ["Si", 0.1665, 0.1671, 0.055], ["Si", 0.3333, 0.5002, 0.0552], ["Si", 0.4999, 0.8336, 0.0546], ["Si", 0.4997, 0.3337, 0.055], ["Si", 0.6666, 0.6673, 0.0547], ["Si", 0.8326, 0.9999, 0.055], ["Si", 0.6663, 0.1669, 0.0554], ["Si", 0.833, 0.5004, 0.055], ["Si", 0.0001, 0.8334, 0.055], ["Si", 0.9999, 0.3339, 0.055], ["C", 0.1667, 0.5, 0.0688], ["C", 0.3333, 0.8333, 0.0688], ["C", 0.1667, 1.0, 0.0688], ["C", 0.3333, 0.3333, 0.0688], ["C", 0.5, 0.6667, 0.0688], ["C", 0.5, 0.1667, 0.0688], ["C", 0.6667, 0.5, 0.0688], ["C", 0.8333, 0.8333, 0.0688], ["C", 0.6667, 1.0, 0.0688], ["C", 0.8333, 0.3333, 0.0688], ["C", 0.0, 0.6667, 0.0688], ["C", 0.0, 0.1667, 0.0688], ["Si", 0.1667, 0.5, 0.1103], ["Si", 0.3333, 0.8333, 0.1103], ["Si", 0.1667, 1.0, 0.1103], ["Si", 0.3333, 0.3333, 0.1103], ["Si", 0.5, 0.6667, 0.1103], ["Si", 0.5, 0.1667, 0.1103], ["Si", 0.6667, 0.5, 0.1103], ["Si", 0.8333, 0.8333, 0.1103], ["Si", 0.6667, 1.0, 0.1103], ["Si", 0.8333, 0.3333, 0.1103], ["Si", 0.0, 0.6667, 0.1103], ["Si", 0.0, 0.1667, 0.1103], ["C", 0.1667, 0.6667, 0.1241], ["C", 0.3333, 0.0, 0.1241], ["C", 0.1667, 0.1667, 0.1241], ["C", 0.3333, 0.5, 0.1241], ["C", 0.5, 0.8333, 0.1241], ["C", 0.5, 0.3333, 0.1241], ["C", 0.6667, 0.6667, 0.1241], ["C", 0.8333, 0.0, 0.1241], ["C", 0.6667, 0.1667, 0.1241], ["C", 0.8333, 0.5, 0.1241], ["C", 0.0, 0.8333, 0.1241], ["C", 0.0, 0.3333, 0.1241], ["Si", 0.1667, 0.6667, 0.1654], ["Si", 0.3333, 0.0, 0.1654], ["Si", 0.1667, 0.1667, 0.1654], ["Si", 0.3333, 0.5, 0.1654], ["Si", 0.5, 0.8333, 0.1654], ["Si", 0.5, 0.3333, 0.1654], ["Si", 0.6667, 0.6667, 0.1654], ["Si", 0.8333, 0.0, 0.1654], ["Si", 0.6667, 0.1667, 0.1654], ["Si", 0.8333, 0.5, 0.1654], ["Si", 0.0, 0.8333, 0.1654], ["Si", 0.0, 0.3333, 0.1654], ["C", 1.0, 0.5, 0.1791], ["C", 0.1667, 0.8333, 0.1791], ["C", 0.0, 0.0, 0.1791], ["C", 0.1667, 0.3333, 0.1791], ["C", 0.3333, 0.6667, 0.1791], ["C", 0.3333, 0.1667, 0.1791], ["C", 0.5, 0.5, 0.1791], ["C", 0.6667, 0.8333, 0.1791], ["C", 0.5, 1.0, 0.1791], ["C", 0.6667, 0.3333, 0.1791], ["C", 0.8333, 0.6667, 0.1791], ["C", 0.8333, 0.1667, 0.1791], ["Si", 1.0, 0.5, 0.2206], ["Si", 0.1667, 0.8333, 0.2206], ["Si", 0.0, 0.0, 0.2206], ["Si", 0.1667, 0.3333, 0.2206], ["Si", 0.3333, 0.6667, 0.2206], ["Si", 0.3333, 0.1667, 0.2206], ["Si", 0.5, 0.5, 0.2206], ["Si", 0.6667, 0.8333, 0.2206], ["Si", 0.5, 1.0, 0.2206], ["Si", 0.6667, 0.3333, 0.2206], ["Si", 0.8333, 0.6667, 0.2206], ["Si", 0.8333, 0.1667, 0.2206], ["C", 0.1667, 0.6667, 0.2344], ["C", 0.3333, 0.0, 0.2344], ["C", 0.1667, 0.1667, 0.2344], ["C", 0.3333, 0.5, 0.2344], ["C", 0.5, 0.8333, 0.2344], ["C", 0.5, 0.3333, 0.2344], ["C", 0.6667, 0.6667, 0.2344], ["C", 0.8333, 0.0, 0.2344], ["C", 0.6667, 0.1667, 0.2344], ["C", 0.8333, 0.5, 0.2344], ["C", 0.0, 0.8333, 0.2344], ["C", 0.0, 0.3333, 0.2344], ["H", 0.1667, 0.6667, 0.2578], ["H", 0.3333, 0.0, 0.2578], ["H", 0.1667, 0.1667, 0.2578], ["H", 0.3333, 0.5, 0.2578], ["H", 0.5, 0.8333, 0.2578], ["H", 0.5, 0.3333, 0.2578], ["H", 0.6667, 0.6667, 0.2578], ["H", 0.8333, 0.0, 0.2578], ["H", 0.6667, 0.1667, 0.2578], ["H", 0.8333, 0.5, 0.2578], ["H", 0.0, 0.8333, 0.2578], ["H", 0.0, 0.3333, 0.2578], ["O", 0.6703, 0.6003, 0.9042], ["O", 0.4832, 0.1683, 0.6851], ["O", 0.6668, 0.3389, 0.6368], ["O", 0.3444, 0.687, 0.6363], ["Ti", 0.1983, 0.3816, 0.6738], ["O", 0.7593, 0.4676, 0.8611], ["O", 0.0583, 0.7174, 0.9018], ["O", 0.4077, 0.1878, 0.7943], ["Ti", 0.4968, 0.9242, 0.7743], ["O", 0.492, 0.9997, 0.6366], ["O", 0.251, 0.0717, 0.8505], ["O", 0.5654, 0.282, 0.9102], ["O", 0.67, 0.837, 0.9614], ["Zn", 0.9606, 0.8049, 0.8195], ["Zn", 0.9901, 0.3508, 0.9459], ["Zn", 0.7842, 0.3196, 0.8367], ["Zn", 0.3948, 0.6814, 0.8736], ["Zn", 0.6812, 0.176, 0.6619], ["Zn", 0.6768, 0.3731, 0.7129], ["Ti", 0.6596, 0.1997, 0.9331], ["Zn", 0.3427, 0.6625, 0.7172], ["O", 0.6696, 0.6647, 0.7413], ["Ti", 0.1487, 0.9657, 0.7562], ["Zn", 0.8584, 0.0332, 0.6649], ["Zn", 0.5476, 0.3353, 0.8219], ["O", 0.2031, 0.3117, 0.8058], ["O", 0.0076, 0.5189, 0.6367], ["O", 0.4648, 0.3932, 0.855], ["Zn", 0.4761, 0.839, 0.9405], ["O", 0.1137, 0.5204, 0.798], ["Zn", 0.1746, 0.6683, 0.66], ["Zn", 0.9589, 0.3407, 0.7064], ["O", 0.2884, 0.569, 0.8415], ["Ti", 0.3463, 0.015, 0.6659], ["O", 0.171, 0.5258, 0.691], ["Zn", 0.216, 0.699, 0.8214], ["O", 0.9327, 0.9628, 0.8383], ["O", 0.1714, 0.3535, 0.964], ["O", 0.518, 0.0139, 0.9634], ["Zn", 0.3701, 0.0339, 0.8253], ["O", 0.4947, 0.5044, 0.9632], ["O", 0.9895, 0.989, 0.6365], ["Ti", 0.2998, 0.4894, 0.9319], ["O", 0.9824, 0.8519, 0.7368], ["O", 0.3257, 0.1642, 0.9644], ["Ti", 0.6106, 0.4405, 0.8845], ["O", 0.9559, 0.3351, 0.747], ["O", 0.3694, 0.8765, 0.8051], ["O", 0.1439, 0.0356, 0.9022], ["O", 0.5106, 0.5021, 0.636], ["O", 0.6695, 0.5361, 0.6904], ["O", 0.4954, 0.6869, 0.6881], ["Zn", 0.1933, 0.1632, 0.7044], ["Zn", 0.9654, 0.5857, 0.8711], ["O", 0.6548, 0.3211, 0.9644], ["Zn", 0.2751, 0.2287, 0.88], ["O", 0.8522, 0.8454, 0.6843], ["O", 0.5793, 0.0261, 0.9109], ["O", 0.827, 0.5461, 0.7416], ["Ti", 0.8424, 0.6905, 0.717], ["Ti", 0.6995, 0.5331, 0.7742], ["O", 0.1012, 0.2527, 0.8614], ["O", 0.1632, 0.8423, 0.6369], ["O", 0.8422, 0.6794, 0.6362], ["O", 0.9974, 0.5139, 0.9646], ["Ti", 0.512, 0.8388, 0.6658], ["Zn", 0.8057, 0.2861, 0.7739], ["O", 0.4187, 0.6703, 0.9133], ["Zn", 0.1594, 0.0089, 0.943], ["Zn", 0.1489, 0.8882, 0.8767], ["O", 0.8286, 0.2978, 0.9137], ["Zn", 0.6725, 0.6634, 0.9428], ["O", 0.0799, 0.7459, 0.8414], ["Ti", 0.9743, 0.2755, 0.8869], ["Ti", 0.6017, 0.0482, 0.8703], ["O", 0.9226, 0.1061, 0.9084], ["Zn", 0.8081, 0.0353, 0.8228], ["Zn", 0.4887, 0.3365, 0.6594], ["O", 0.173, 0.9949, 0.6836], ["O", 0.6522, 0.8272, 0.6362], ["Zn", 0.9791, 0.0173, 0.8785], ["O", 0.513, 0.485, 0.7931], ["O", 0.1253, 0.4217, 0.9112], ["O", 0.7297, 0.3996, 0.7967], ["O", 0.792, 0.1239, 0.8613], ["O", 0.1621, 0.844, 0.9634], ["O", 0.7982, 0.7018, 0.7937], ["O", 0.897, 0.2445, 0.8094], ["Zn", 0.6918, 0.7922, 0.7717], ["O", 0.9961, 0.0031, 0.9646], ["O", 0.105, 0.9618, 0.7934], ["Zn", 0.6597, 0.6682, 0.66], ["O", 0.6654, 0.9965, 0.6811], ["O", 0.3424, 0.1568, 0.636], ["O", 0.3469, 0.3572, 0.6879], ["O", 0.5679, 0.1672, 0.8441], ["O", 0.4433, 0.7866, 0.7492], ["O", 0.8249, 0.1723, 0.9642], ["Zn", 0.4664, 0.3254, 0.9425], ["Zn", 0.1434, 0.4589, 0.7602], ["O", 0.3553, 0.3742, 0.9125], ["O", 0.3465, 0.8484, 0.6819], ["Zn", 0.1386, 0.1171, 0.8222], ["O", 0.1757, 0.3483, 0.6354], ["O", 0.3237, 0.9677, 0.7519], ["O", 0.0416, 0.2154, 0.689], ["O", 0.8362, 0.6698, 0.9634], ["O", 0.2415, 0.162, 0.7454], ["O", 0.6665, 0.9293, 0.7915], ["Zn", 0.8419, 0.5044, 0.6596], ["Ti", 0.0012, 0.8489, 0.664], ["O", 0.9721, 0.6867, 0.6863], ["Zn", 0.8425, 0.013, 0.9443], ["Zn", 0.0064, 0.6755, 0.9415], ["Zn", 0.3976, 0.487, 0.826], ["O", 0.5406, 0.3574, 0.7427], ["O", 0.6034, 0.1292, 0.7626], ["Zn", 0.3332, 0.3555, 0.7694], ["Zn", 0.4984, 0.5237, 0.7158], ["Ti", 0.0828, 0.3792, 0.8246], ["O", 0.8324, 0.1644, 0.6366], ["Ti", 0.4528, 0.1688, 0.7576], ["O", 0.8013, 0.3429, 0.6882], ["O", 0.5051, 0.8711, 0.8581], ["O", 0.3353, 0.658, 0.9637], ["O", 0.3115, 0.4808, 0.741], ["O", 0.9839, 0.4172, 0.8569]]}, "structure_after_r2scan": {"lattice_angstrom": [[9.228, 5.328, 0.0], [-9.228, 5.328, 0.0], [0.0, 0.0, 45.663]], "sites_fractional": [["Si", 0.9996, 0.4997, 0.6006], ["Si", 0.1652, 0.8322, 0.6004], ["Si", 0.9976, 0.9967, 0.6006], ["Si", 0.1672, 0.335, 0.5997], ["Si", 0.3358, 0.6686, 0.6003], ["Si", 0.3313, 0.1618, 0.6001], ["Si", 0.5006, 0.4993, 0.6004], ["Si", 0.6642, 0.8315, 0.5996], ["Si", 0.4975, 0.9981, 0.5999], ["Si", 0.6644, 0.3322, 0.6004], ["Si", 0.8337, 0.6666, 0.6001], ["Si", 0.8335, 0.165, 0.6005], ["C", 0.1666, 0.6662, 0.5869], ["C", 0.3314, 0.9971, 0.5862], ["C", 0.1653, 0.1654, 0.5874], ["C", 0.3346, 0.501, 0.5866], ["C", 0.5002, 0.8341, 0.5859], ["C", 0.4975, 0.3309, 0.5867], ["C", 0.6668, 0.6661, 0.5865], ["C", 0.8326, 0.9982, 0.5866], ["C", 0.6657, 0.1658, 0.587], ["C", 0.8321, 0.4988, 0.5869], ["C", 1.0, 0.8324, 0.5864], ["C", 0.9994, 0.333, 0.5867], ["Si", 0.1666, 0.6666, 0.5453], ["Si", 0.3329, 0.9992, 0.545], ["Si", 0.1663, 0.1663, 0.5454], ["Si", 0.3337, 0.5003, 0.5452], ["Si", 0.5, 0.8336, 0.5449], ["Si", 0.4994, 0.3328, 0.5452], ["Si", 0.6667, 0.6665, 0.5451], ["Si", 0.8332, 0.9996, 0.5452], ["Si", 0.6664, 0.1664, 0.5453], ["Si", 0.8331, 0.4997, 0.5453], ["Si", 1.0, 0.8331, 0.5451], ["Si", 0.9998, 0.3334, 0.5453], ["C", 0.1667, 0.5, 0.5313], ["C", 0.3333, 0.8333, 0.5313], ["C", 0.1667, 1.0, 0.5313], ["C", 0.3333, 0.3333, 0.5313], ["C", 0.5, 0.6667, 0.5313], ["C", 0.5, 0.1667, 0.5313], ["C", 0.6667, 0.5, 0.5313], ["C", 0.8333, 0.8333, 0.5313], ["C", 0.6667, 1.0, 0.5313], ["C", 0.8333, 0.3333, 0.5313], ["C", 0.0, 0.6667, 0.5313], ["C", 0.0, 0.1667, 0.5313], ["Si", 0.1667, 0.5, 0.4899], ["Si", 0.3333, 0.8333, 0.4899], ["Si", 0.1667, 1.0, 0.4899], ["Si", 0.3333, 0.3333, 0.4899], ["Si", 0.5, 0.6667, 0.4899], ["Si", 0.5, 0.1667, 0.4899], ["Si", 0.6667, 0.5, 0.4899], ["Si", 0.8333, 0.8333, 0.4899], ["Si", 0.6667, 1.0, 0.4899], ["Si", 0.8333, 0.3333, 0.4899], ["Si", 0.0, 0.6667, 0.4899], ["Si", 0.0, 0.1667, 0.4899], ["C", 0.1667, 0.6667, 0.476], ["C", 0.3333, 0.0, 0.476], ["C", 0.1667, 0.1667, 0.476], ["C", 0.3333, 0.5, 0.476], ["C", 0.5, 0.8333, 0.476], ["C", 0.5, 0.3333, 0.476], ["C", 0.6667, 0.6667, 0.476], ["C", 0.8333, 0.0, 0.476], ["C", 0.6667, 0.1667, 0.476], ["C", 0.8333, 0.5, 0.476], ["C", 0.0, 0.8333, 0.476], ["C", 0.0, 0.3333, 0.476], ["Si", 0.1667, 0.6667, 0.4347], ["Si", 0.3333, 0.0, 0.4347], ["Si", 0.1667, 0.1667, 0.4347], ["Si", 0.3333, 0.5, 0.4347], ["Si", 0.5, 0.8333, 0.4347], ["Si", 0.5, 0.3333, 0.4347], ["Si", 0.6667, 0.6667, 0.4347], ["Si", 0.8333, 0.0, 0.4347], ["Si", 0.6667, 0.1667, 0.4347], ["Si", 0.8333, 0.5, 0.4347], ["Si", 0.0, 0.8333, 0.4347], ["Si", 0.0, 0.3333, 0.4347], ["C", 1.0, 0.5, 0.4211], ["C", 0.1667, 0.8333, 0.4211], ["C", 0.0, 0.0, 0.4211], ["C", 0.1667, 0.3333, 0.4211], ["C", 0.3333, 0.6667, 0.4211], ["C", 0.3333, 0.1667, 0.4211], ["C", 0.5, 0.5, 0.4211], ["C", 0.6667, 0.8333, 0.4211], ["C", 0.5, 1.0, 0.4211], ["C", 0.6667, 0.3333, 0.4211], ["C", 0.8333, 0.6667, 0.4211], ["C", 0.8333, 0.1667, 0.4211], ["Si", 1.0, 0.5, 0.3796], ["Si", 0.1667, 0.8333, 0.3796], ["Si", 0.0, 0.0, 0.3796], ["Si", 0.1667, 0.3333, 0.3796], ["Si", 0.3333, 0.6667, 0.3796], ["Si", 0.3333, 0.1667, 0.3796], ["Si", 0.5, 0.5, 0.3796], ["Si", 0.6667, 0.8333, 0.3796], ["Si", 0.5, 1.0, 0.3796], ["Si", 0.6667, 0.3333, 0.3796], ["Si", 0.8333, 0.6667, 0.3796], ["Si", 0.8333, 0.1667, 0.3796], ["C", 0.1667, 0.6667, 0.3658], ["C", 0.3333, 0.0, 0.3658], ["C", 0.1667, 0.1667, 0.3658], ["C", 0.3333, 0.5, 0.3658], ["C", 0.5, 0.8333, 0.3658], ["C", 0.5, 0.3333, 0.3658], ["C", 0.6667, 0.6667, 0.3658], ["C", 0.8333, 0.0, 0.3658], ["C", 0.6667, 0.1667, 0.3658], ["C", 0.8333, 0.5, 0.3658], ["C", 0.0, 0.8333, 0.3658], ["C", 0.0, 0.3333, 0.3658], ["H", 0.1667, 0.6667, 0.3423], ["H", 0.3333, 0.0, 0.3423], ["H", 0.1667, 0.1667, 0.3423], ["H", 0.3333, 0.5, 0.3423], ["H", 0.5, 0.8333, 0.3423], ["H", 0.5, 0.3333, 0.3423], ["H", 0.6667, 0.6667, 0.3423], ["H", 0.8333, 0.0, 0.3423], ["H", 0.6667, 0.1667, 0.3423], ["H", 0.8333, 0.5, 0.3423], ["H", 0.0, 0.8333, 0.3423], ["H", 0.0, 0.3333, 0.3423], ["Si", 0.0004, 0.5049, 0.0003], ["Si", 0.1683, 0.8369, 0.9993], ["Si", 0.0006, 0.0013, 0.0004], ["Si", 0.1692, 0.3368, 0.0003], ["Si", 0.3331, 0.6656, 0.9994], ["Si", 0.3332, 0.1671, 0.0004], ["Si", 0.4987, 0.5014, 0.0002], ["Si", 0.6671, 0.8344, 0.999], ["Si", 0.5029, 0.0042, 0.9993], ["Si", 0.6673, 0.3333, 0.0004], ["Si", 0.8363, 0.6689, 0.9992], ["Si", 0.8314, 0.1688, 0.0009], ["C", 0.1684, 0.6697, 0.0133], ["C", 0.3352, 0.0016, 0.0134], ["C", 0.167, 0.1685, 0.0137], ["C", 0.3343, 0.5013, 0.0143], ["C", 0.5008, 0.8347, 0.0126], ["C", 0.5006, 0.3353, 0.0134], ["C", 0.6677, 0.6684, 0.0126], ["C", 0.8325, 0.0011, 0.0132], ["C", 0.667, 0.1683, 0.0145], ["C", 0.8329, 0.5015, 0.0137], ["C", 0.0009, 0.8349, 0.0138], ["C", 0.0003, 0.3356, 0.0133], ["Si", 0.1671, 0.6675, 0.0548], ["Si", 0.3336, 0.9999, 0.0549], ["Si", 0.1667, 0.1669, 0.0551], ["Si", 0.3335, 0.5001, 0.0553], ["Si", 0.5001, 0.8335, 0.0546], ["Si", 0.5, 0.3336, 0.055], ["Si", 0.6669, 0.667, 0.0547], ["Si", 0.8328, 0.9998, 0.055], ["Si", 0.6665, 0.1668, 0.0554], ["Si", 0.8331, 0.5003, 0.055], ["Si", 0.0002, 0.8333, 0.055], ["Si", 0.0, 0.3337, 0.055], ["C", 0.1667, 0.5, 0.0688], ["C", 0.3333, 0.8333, 0.0688], ["C", 0.1667, 1.0, 0.0688], ["C", 0.3333, 0.3333, 0.0688], ["C", 0.5, 0.6667, 0.0688], ["C", 0.5, 0.1667, 0.0688], ["C", 0.6667, 0.5, 0.0688], ["C", 0.8333, 0.8333, 0.0688], ["C", 0.6667, 1.0, 0.0688], ["C", 0.8333, 0.3333, 0.0688], ["C", 0.0, 0.6667, 0.0688], ["C", 0.0, 0.1667, 0.0688], ["Si", 0.1667, 0.5, 0.1103], ["Si", 0.3333, 0.8333, 0.1103], ["Si", 0.1667, 1.0, 0.1103], ["Si", 0.3333, 0.3333, 0.1103], ["Si", 0.5, 0.6667, 0.1103], ["Si", 0.5, 0.1667, 0.1103], ["Si", 0.6667, 0.5, 0.1103], ["Si", 0.8333, 0.8333, 0.1103], ["Si", 0.6667, 1.0, 0.1103], ["Si", 0.8333, 0.3333, 0.1103], ["Si", 0.0, 0.6667, 0.1103], ["Si", 0.0, 0.1667, 0.1103], ["C", 0.1667, 0.6667, 0.1241], ["C", 0.3333, 0.0, 0.1241], ["C", 0.1667, 0.1667, 0.1241], ["C", 0.3333, 0.5, 0.1241], ["C", 0.5, 0.8333, 0.1241], ["C", 0.5, 0.3333, 0.1241], ["C", 0.6667, 0.6667, 0.1241], ["C", 0.8333, 0.0, 0.1241], ["C", 0.6667, 0.1667, 0.1241], ["C", 0.8333, 0.5, 0.1241], ["C", 0.0, 0.8333, 0.1241], ["C", 0.0, 0.3333, 0.1241], ["Si", 0.1667, 0.6667, 0.1654], ["Si", 0.3333, 0.0, 0.1654], ["Si", 0.1667, 0.1667, 0.1654], ["Si", 0.3333, 0.5, 0.1654], ["Si", 0.5, 0.8333, 0.1654], ["Si", 0.5, 0.3333, 0.1654], ["Si", 0.6667, 0.6667, 0.1654], ["Si", 0.8333, 0.0, 0.1654], ["Si", 0.6667, 0.1667, 0.1654], ["Si", 0.8333, 0.5, 0.1654], ["Si", 0.0, 0.8333, 0.1654], ["Si", 0.0, 0.3333, 0.1654], ["C", 1.0, 0.5, 0.1791], ["C", 0.1667, 0.8333, 0.1791], ["C", 0.0, 0.0, 0.1791], ["C", 0.1667, 0.3333, 0.1791], ["C", 0.3333, 0.6667, 0.1791], ["C", 0.3333, 0.1667, 0.1791], ["C", 0.5, 0.5, 0.1791], ["C", 0.6667, 0.8333, 0.1791], ["C", 0.5, 1.0, 0.1791], ["C", 0.6667, 0.3333, 0.1791], ["C", 0.8333, 0.6667, 0.1791], ["C", 0.8333, 0.1667, 0.1791], ["Si", 1.0, 0.5, 0.2206], ["Si", 0.1667, 0.8333, 0.2206], ["Si", 0.0, 0.0, 0.2206], ["Si", 0.1667, 0.3333, 0.2206], ["Si", 0.3333, 0.6667, 0.2206], ["Si", 0.3333, 0.1667, 0.2206], ["Si", 0.5, 0.5, 0.2206], ["Si", 0.6667, 0.8333, 0.2206], ["Si", 0.5, 1.0, 0.2206], ["Si", 0.6667, 0.3333, 0.2206], ["Si", 0.8333, 0.6667, 0.2206], ["Si", 0.8333, 0.1667, 0.2206], ["C", 0.1667, 0.6667, 0.2344], ["C", 0.3333, 0.0, 0.2344], ["C", 0.1667, 0.1667, 0.2344], ["C", 0.3333, 0.5, 0.2344], ["C", 0.5, 0.8333, 0.2344], ["C", 0.5, 0.3333, 0.2344], ["C", 0.6667, 0.6667, 0.2344], ["C", 0.8333, 0.0, 0.2344], ["C", 0.6667, 0.1667, 0.2344], ["C", 0.8333, 0.5, 0.2344], ["C", 0.0, 0.8333, 0.2344], ["C", 0.0, 0.3333, 0.2344], ["H", 0.1667, 0.6667, 0.2578], ["H", 0.3333, 0.0, 0.2578], ["H", 0.1667, 0.1667, 0.2578], ["H", 0.3333, 0.5, 0.2578], ["H", 0.5, 0.8333, 0.2578], ["H", 0.5, 0.3333, 0.2578], ["H", 0.6667, 0.6667, 0.2578], ["H", 0.8333, 0.0, 0.2578], ["H", 0.6667, 0.1667, 0.2578], ["H", 0.8333, 0.5, 0.2578], ["H", 0.0, 0.8333, 0.2578], ["H", 0.0, 0.3333, 0.2578], ["O", 0.6727, 0.582, 0.9054], ["O", 0.4692, 0.1559, 0.6848], ["O", 0.6605, 0.3315, 0.6367], ["O", 0.3457, 0.6844, 0.6359], ["Ti", 0.1852, 0.3708, 0.6742], ["O", 0.7868, 0.4763, 0.8621], ["O", 0.0743, 0.7034, 0.9017], ["O", 0.4047, 0.0975, 0.7973], ["Ti", 0.5301, 0.8482, 0.7756], ["O", 0.489, 0.9939, 0.6365], ["O", 0.2782, 0.0341, 0.8513], ["O", 0.5797, 0.2701, 0.9109], ["O", 0.6722, 0.8346, 0.9614], ["Zn", 0.9745, 0.7523, 0.821], ["Zn", 0.0005, 0.3529, 0.9465], ["Zn", 0.7935, 0.3281, 0.8365], ["Zn", 0.3905, 0.6666, 0.8742], ["Zn", 0.673, 0.164, 0.6585], ["Zn", 0.6257, 0.3166, 0.7101], ["Ti", 0.6728, 0.1906, 0.9345], ["Zn", 0.3295, 0.6939, 0.712], ["O", 0.6544, 0.5966, 0.7449], ["Ti", 0.1233, 0.9325, 0.7538], ["Zn", 0.8563, 0.0257, 0.6633], ["Zn", 0.5025, 0.2453, 0.8269], ["O", 0.2179, 0.2569, 0.8092], ["O", 0.0017, 0.5085, 0.6366], ["O", 0.4676, 0.3541, 0.8587], ["Zn", 0.4851, 0.8348, 0.9412], ["O", 0.116, 0.4501, 0.7978], ["Zn", 0.1714, 0.6564, 0.6579], ["Zn", 0.9101, 0.2801, 0.7083], ["O", 0.3166, 0.5443, 0.8419], ["Ti", 0.3318, 0.0028, 0.6654], ["O", 0.1769, 0.5252, 0.6912], ["Zn", 0.224, 0.6337, 0.8177], ["O", 0.9558, 0.914, 0.8412], ["O", 0.1744, 0.3528, 0.9643], ["O", 0.5215, 0.0139, 0.9635], ["Zn", 0.3548, 0.9339, 0.8288], ["O", 0.4943, 0.502, 0.9633], ["O", 0.9869, 0.9798, 0.6366], ["Ti", 0.3187, 0.4875, 0.9338], ["O", 0.9366, 0.8042, 0.7404], ["O", 0.331, 0.166, 0.9646], ["Ti", 0.6306, 0.4281, 0.8849], ["O", 0.9472, 0.273, 0.7473], ["O", 0.3881, 0.8127, 0.8016], ["O", 0.1582, 0.0268, 0.9025], ["O", 0.51, 0.4997, 0.6361], ["O", 0.6598, 0.5082, 0.6909], ["O", 0.5004, 0.6832, 0.6877], ["Zn", 0.1828, 0.1524, 0.7051], ["Zn", 0.9963, 0.5694, 0.8705], ["O", 0.6594, 0.3187, 0.9644], ["Zn", 0.2858, 0.2158, 0.8826], ["O", 0.838, 0.8313, 0.6832], ["O", 0.6044, 0.016, 0.9131], ["O", 0.8175, 0.4895, 0.7409], ["Ti", 0.8197, 0.6252, 0.7177], ["Ti", 0.6975, 0.4672, 0.7764], ["O", 0.1096, 0.2271, 0.8634], ["O", 0.1625, 0.8359, 0.6372], ["O", 0.8395, 0.6707, 0.6364], ["O", 0.9984, 0.5109, 0.9645], ["Ti", 0.5155, 0.8328, 0.6644], ["Zn", 0.8097, 0.216, 0.7773], ["O", 0.4335, 0.6637, 0.9136], ["Zn", 0.165, 0.012, 0.944], ["Zn", 0.1832, 0.8786, 0.8806], ["O", 0.8433, 0.2883, 0.9131], ["Zn", 0.6751, 0.6597, 0.9428], ["O", 0.1113, 0.7065, 0.8384], ["Ti", 0.9975, 0.2751, 0.8897], ["Ti", 0.5992, 0.018, 0.872], ["O", 0.9321, 0.0969, 0.908], ["Zn", 0.8149, 0.9633, 0.8243], ["Zn", 0.4731, 0.3287, 0.6586], ["O", 0.1609, 0.9784, 0.6846], ["O", 0.6519, 0.824, 0.6358], ["Zn", 0.9847, 0.9973, 0.8796], ["O", 0.5156, 0.4055, 0.7975], ["O", 0.1401, 0.4216, 0.9112], ["O", 0.7434, 0.3393, 0.7958], ["O", 0.7454, 0.0004, 0.8601], ["O", 0.1651, 0.843, 0.9635], ["O", 0.8112, 0.6314, 0.7961], ["O", 0.9098, 0.1671, 0.8094], ["Zn", 0.7767, 0.7635, 0.7695], ["O", 0.9985, 0.0032, 0.9646], ["O", 0.0958, 0.912, 0.792], ["Zn", 0.6548, 0.6583, 0.6613], ["O", 0.6625, 0.9904, 0.6808], ["O", 0.3347, 0.1475, 0.6361], ["O", 0.3293, 0.3405, 0.6874], ["O", 0.6067, 0.1641, 0.849], ["O", 0.4479, 0.7381, 0.7451], ["O", 0.8265, 0.1714, 0.9641], ["Zn", 0.4834, 0.3224, 0.9432], ["Zn", 0.1388, 0.3923, 0.7579], ["O", 0.3606, 0.3639, 0.9151], ["O", 0.3441, 0.839, 0.682], ["Zn", 0.1556, 0.0603, 0.8231], ["O", 0.1726, 0.3455, 0.6355], ["O", 0.2944, 0.9321, 0.7456], ["O", 0.0269, 0.2016, 0.6886], ["O", 0.8398, 0.6693, 0.9632], ["O", 0.1855, 0.1219, 0.7465], ["O", 0.6922, 0.8505, 0.7915], ["Zn", 0.8356, 0.4861, 0.6598], ["Ti", 0.985, 0.8331, 0.6646], ["O", 0.9608, 0.6669, 0.6871], ["Zn", 0.8442, 0.0111, 0.9441], ["Zn", 0.0126, 0.6746, 0.9416], ["Zn", 0.4042, 0.4423, 0.827], ["O", 0.5261, 0.2707, 0.7474], ["O", 0.6084, 0.0457, 0.7651], ["Zn", 0.3447, 0.2982, 0.7694], ["Zn", 0.4829, 0.5466, 0.7206], ["Ti", 0.0793, 0.3067, 0.8244], ["O", 0.8312, 0.159, 0.6361], ["Ti", 0.4578, 0.0859, 0.7611], ["O", 0.7827, 0.3181, 0.6881], ["O", 0.4224, 0.8595, 0.8642], ["O", 0.3399, 0.6571, 0.9637], ["O", 0.3205, 0.4337, 0.7462], ["O", 0.9773, 0.3716, 0.8552]]}, "definitions": "The barrier for holes is the channel's valence edge less the insulator's, and that for electrons is the insulator's conduction edge less the channel's. By our own rule, the glass's valence edge passes over one filled level for every 20 anions, which in oxides usually puts it 0.2 to 0.7 eV under the highest, and with nitrogen can put it further. Its conduction edge passes over up to as many empty levels that are spread over fewer than ten atoms.", "run_times": ["r²SCAN and HSE06 on the channel's crystal (8 atoms): 8 s on 16 vCPUs (Intel Xeon).", "melt, quench and vibrations of the glass with PET-MAD, 6 runs (124 atoms): 2,600 to 3,142 s each on 4 vCPUs (AMD EPYC).", "r²SCAN relaxation of the glass in the DFT code, 6 runs (124 atoms): 195 to 1,601 s each on 16 vCPUs (AMD EPYC, Intel Xeon).", "levels of the glass in the DFT code, once with HSE06 and twice with dielectric-dependent PBE0, 6 runs (124 atoms): 443 to 730 s each on 16 vCPUs (AMD EPYC, Intel Xeon).", "melt and quench of the insulator on the channel with PET-MAD, 10 runs (295 atoms): 630 to 1,746 s each on 16 vCPUs (AMD EPYC, Intel Xeon).", "r²SCAN relaxation of the stack in the DFT code, 10 runs (391 atoms): 179 to 427 s each on 16 vCPUs (AMD EPYC, Intel Xeon)."]}